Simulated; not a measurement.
{"formula": "Ba2CuAuP2", "space_group": "P-6m2", "property": "relaxed structure and formation energy", "method": {"name": "r²SCAN+rVV10", "program": "dft"}, "notes": ["A learned potential took the relaxation's first steps, and DFT finished it. No distortion of lower symmetry was looked for, except any that an order of spins or orbitals brings, so the crystal may be unstable against one.", "The values with spin–orbit coupling rest on a further run, with no atom moved. All the others leave it out.", "The hull is built from a list of measured and predicted phases of these elements, in the same method. Most of those were relaxed by a learned potential and then loosely by DFT, which in a few left the potential's cell as it was.", "In our tests the cohesive energies of 22 transition metals missed by 0.4 eV per atom on average, and a compound carries its elements' errors in proportion.", "The states at the Fermi level are averaged over about 0.1 eV.", "A label such as P1 counts that element's sites, in the structure's order.", "The formation energy is relative to bcc Ba, fcc Cu, fcc Au and black P (measured enthalpies usually start from red P or else from white P, which lies higher).", "Our list of phases has no other structure of this formula, so none was compared."], "values": {"formation_energy_eV_per_atom": -0.953, "energy_above_hull_meV_per_atom": 15, "cohesive_energy_eV_per_atom": 4.2, "band_gap_eV": 0.0, "states_at_fermi_level_per_eV_per_atom": 0.13, "unenhanced_sommerfeld_coefficient_mJ_per_K2_per_mol_of_atoms": 0.3, "density_g_per_cm3": 6.8, "volume_Å3_per_atom": 24.29, "magnetic_order": "none", "formation_energy_with_spin_orbit_eV_per_atom": -0.959, "band_gap_with_spin_orbit_eV": 0.0, "states_at_fermi_level_with_spin_orbit_per_eV_per_atom": 0.13, "dimensions_of_bonding": 3, "is_polar": false, "nearest_neighbours_Å": {"Au–P": 2.48, "Cu–P": 2.48, "Ba–Cu": 3.34}, "neighbours": {"Ba": "3 Cu at 3.34 Å, 6 P (3 at 3.34 and 3 at 3.40 Å) and 3 Au at 3.40 Å [BaP₆ octahedron, angles 78 to 101°]", "Cu": "3 P at 2.48 Å and 6 Ba at 3.34 Å [CuP₃ trigonal plane]", "Au": "3 P at 2.48 Å and 6 Ba at 3.40 Å [AuP₃ trigonal plane]", "P1": "3 Au at 2.48 Å and 6 Ba at 3.40 Å [PAu₃Ba₆ tricapped trigonal prism]", "P2": "3 Cu at 2.48 Å and 6 Ba at 3.34 Å [PCu₃Ba₆ tricapped trigonal prism]"}, "lowest_mixture_of_other_formulas": [{"formula": "BaAuP", "space_group": "P6_3/mmc", "share_of_atoms": 0.5, "formation_energy_eV_per_atom": -1.039, "structure_is_from": "the Materials Project"}, {"formula": "BaCuP", "space_group": "P6_3/mmc", "share_of_atoms": 0.5, "formation_energy_eV_per_atom": -0.897, "structure_is_from": "the Materials Project"}], "energy_above_that_mixture_meV_per_atom": 15}, "structure": {"cell": {"a": 4.296, "c": 9.117}, "sites": [["Ba", "2g", 0, 0, 0.2455], ["Cu", "1c", "1/3", "2/3", 0], ["Au", "1f", "2/3", "1/3", 0.5], ["P", "1d", "1/3", "2/3", 0.5], ["P", "1e", "2/3", "1/3", 0]], "relaxed_in": "r²SCAN+rVV10", "before_relaxation": {"source": "a calculated one from the Open Quantum Materials Database", "space_group": "P-6m2", "cell": {"a": 4.351, "c": 9.174}, "sites": [["Ba", "2g", 0, 0, 0.2445], ["Cu", "1c", "1/3", "2/3", 0], ["Au", "1f", "2/3", "1/3", 0.5], ["P", "1d", "1/3", "2/3", 0.5], ["P", "1e", "2/3", "1/3", 0]]}}, "notes_on_the_results": {"notes": ["Through its 6 P, Ba shares faces with 2 Ba, edges with 6 Ba, 3 Cu and 3 Au, and corners with 12 Ba (Ba–P–Ba 136 to 137°), 3 Cu and 3 Au. Through its 3 P, Cu shares edges with 6 Ba, and corners with 6 Ba and 6 Cu (Cu–P–Cu 120°). Through its 3 P, Au shares edges with 6 Ba, and corners with 6 Ba and 6 Au (Au–P–Au 120°).", "No lower state came from starting with parallel spins.", "It has no gap, as the valence and conduction bands overlap, by at least 0.58 eV.", "With spin–orbit coupling it has no gap, as the valence and conduction bands overlap by at least 0.51 eV. Without it there is none, as they overlap by at least 0.58 eV. The two overlaps come from different k-points, so a change in them needn't all be the coupling's."], "on_the_method": {"known_error": "On compounds with a large volume per atom in our tests, it missed measured formation enthalpies by 0.06 eV per atom and volumes by 1.7% on average. Its competing phases and elements may have used any of our builds. Put on one zero, their energies agreed within 0.13 meV per atom in nine of ten, but about one magnetic run in fifty ended in another state."}}, "run_times": {"relaxation_and_ground_state": ["The learned potential PET-MAD, first guess at the structure, which DFT may not use (6 atoms): 12 s on 4 vCPUs (AMD EPYC).", "r²SCAN+rVV10 single point, 5 runs (6 atoms): from 8 s (256 k-points, light settings) to 18 s (864 k-points) on 4 vCPUs (AMD EPYC), summing to 58 s.", "r²SCAN+rVV10 relaxation (6 atoms, 324 k-points, 5 steps): 18 s on 4 vCPUs (AMD EPYC).", "r²SCAN+rVV10 single point with band energies, 2 runs (6 atoms, 405 k-points): 9 s (bands at 147 k-points) and 10 s (bands at 380 k-points) on 16 vCPUs (AMD EPYC).", "r²SCAN+rVV10 single point with band energies (6 atoms, 405 k-points, bands at 8 k-points): 14 s on 4 vCPUs (AMD EPYC).", "r²SCAN+rVV10 single point with density of states (6 atoms, 196 k-points, 1,568-point k-mesh for the density of states): 17 s on 4 vCPUs (AMD EPYC).", "r²SCAN+rVV10+SOC single point with density of states (6 atoms, 196 k-points, 1,568-point k-mesh for the density of states): 18 s on 16 vCPUs (AMD EPYC).", "r²SCAN+rVV10+SOC single point with band energies (6 atoms, 196 k-points, bands at 10 k-points): 8 s on 16 vCPUs (AMD EPYC).", "Together these used 20 vCPU-minutes."]}}